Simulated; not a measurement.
{"formula": "NaAg2YCl6", "space_group": "R3", "property": "orbital make-up of the electronic states", "method": {"name": "r²SCAN+rVV10, with Löwdin's projections of the states", "program": "our DFT code", "known_error": "In our tests on 61 crystals, our DFT code and VASP agreed within 0.05 eV on a centre and 1 point on a share nine times in ten, but another choice of orbitals often changes a share by 10 to 60% of itself, and typically moves a centre by 0.1 eV, or by 0.3 for an early metal's d and 0.7 for a metal's p."}, "notes": ["Our DFT code projects the states on free atoms' orbitals, made orthogonal by Löwdin's method, and our own script averages over energy, so counts and shares are approximate.", "A shell's centre is the mean energy of the middle 80% of its filled states, over all its element's atoms, and its marks are the means around their 10% and 90% points. Its count includes its share of the bonds, so a formally empty shell has one too.", "Energies are from the valence-band top, and states are counted down to −12 eV, or −17 for Y 4d and Cl 3p. A shell may have gaps between its marks, so its centre is a mean and needn't be a level. Weight in a distant band can pull a mark far out, and the centre too.", "The shares of the highest filled and the lowest empty state are means over any states that are degenerate with them. Those within 0.3 eV can differ, since a flatter band nearby can outweigh that state.", "The d shell of Y is wide enough to take in part of the neighbours' states, so its weight in the filled states can be too high.", "The remaining notes are on the crystal's structure and ground state.", "r²SCAN+rVV10 puts Cu's and Ag's filled d levels too high, so such a compound's gap is typically 1 to 2 eV too narrow, and can close."], "caution": "Some of these results are doubtful; see the notes after them.", "values": {"filled_shells": {"Ag 4d": {"electrons_per_atom": 9.9, "centre_eV": -1.7, "lower_mark_eV": -3.5, "upper_mark_eV": -0.4}, "Y 4d": {"electrons_per_atom": 1.6, "centre_eV": null, "lower_mark_eV": null, "upper_mark_eV": -1.9}, "Cl 3p": {"electrons_per_atom": 5.6, "centre_eV": -2.79, "lower_mark_eV": -4.0, "upper_mark_eV": -1.0}}, "shares_within_0.3_eV_of_the_valence_band_top_percent": {"Ag 4d": 53, "Cl 3p": 45, "Y 4d": 1, "the rest": 1}, "shares_within_0.3_eV_of_the_conduction_band_bottom_percent": {"Cl 3p": 6, "Y 4d": 2, "the rest": 92}, "shares_of_the_highest_filled_state_percent": {"Ag 4d": 52, "Cl 3p": 47, "the rest": 1}, "shares_of_the_lowest_empty_state_percent": {"Cl 3p": 4, "Y 4d": 1, "the rest": 96}}, "structure": {"cell": {"a": 6.804, "c": 18.484}, "sites": [["Na", "3a", 0, 0, 0], ["Ag", "3a", 0, 0, 0.1971], ["Ag", "3a", 0, 0, 0.7015], ["Y", "3a", 0, 0, 0.5044], ["Cl", "9b", 0.0035, 0.696, 0.5933], ["Cl", "9b", 0.005, 0.3568, 0.7615]], "relaxed_in": "r²SCAN+rVV10", "starting_structure": "a calculated one from the Alexandria database"}, "ground_state": {"method": "r²SCAN+rVV10", "program": "our DFT code", "energy_above_hull_meV_per_atom": 16, "magnetic_order": "none"}, "notes_on_the_results": {"notes": ["Part of Y 4d lies far down, among the s bands, which pull its lower mark down to −14.8 eV, and can pull its centre too, which comes out at −4.80 eV, so neither is given as a value.", "The rest of the states lies in shells that aren't named, such as most elements' outer s, or in no orbital, as between the atoms. At the conduction-band bottom it is so large that the named shells are a poor description. Most metals' empty p shells aren't projected on, so their neighbours' counts and shares take in part of that weight."]}, "run_times": {"this_property": ["Our DFT code, r²SCAN+rVV10 single point with density of states (10 atoms, 5×5×5 k-mesh, 10×10×10 k-mesh for the density of states): 51 s on 16 vCPUs (Intel Xeon)."]}}